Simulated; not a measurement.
{"formula": "Cs2Ca(CO3)2", "space_group": "R-3m", "property": "spin–orbit splittings at the band edges", "method": {"name": "r²SCAN with spin–orbit coupling", "program": "dft", "known_error": "In our tests on 11 semiconductors with no atom heavier than tellurium, r²SCAN's split-off energies were typically 5% under the measured ones (in Carrier and Wei, arXiv:cond-mat/0403409), while its gaps are usually too narrow, and its spin splittings have had only one test against measurement (Sakano et al., arXiv:1205.3005)."}, "notes": ["The bands, and so the gap, were made self-consistent with spin–orbit coupling, with no atom moved.", "The crystal has an inversion, which with time reversal keeps every level twofold, so no band's spins are split.", "Coordinates of k are in the reciprocal axes of the conventional cell.", "The remaining notes are on the crystal's structure and ground state.", "The gap in r²SCAN is typically 20 to 30% too narrow, by our tests."], "values": {"r²SCAN_gap_without_the_coupling_eV": 5.0, "r²SCAN_gap_with_the_coupling_eV": 5.0, "valence_top_at": "Γ", "conduction_bottom_at": "near k = (0, 0, 0.88)", "valence_spin_splitting_meV": 0, "valence_spin_splitting_coefficient_α_eV_Å": 0, "conduction_spin_splitting_meV": 0, "conduction_spin_splitting_coefficient_α_eV_Å": 0}, "structure": {"cell": {"a": 5.618, "c": 19.908}, "sites": [["Cs", "6c", 0, 0, 0.214], ["Ca", "3a", 0, 0, 0], ["C", "6c", 0, 0, 0.3987], ["O", "18h", 0.1327, 0.8673, 0.6007]], "relaxed_in": "r²SCAN", "starting_structure": "a calculated one, made by putting other elements into a structure from the Materials Project or the Crystallography Open Database and relaxing it with the learned potential PET-OMat"}, "ground_state": {"method": "r²SCAN", "program": "dft", "energy_above_hull_meV_per_atom": 0, "magnetic_order": "none"}, "notes_on_the_results": {"notes": ["Without the coupling, neither edge is a threefold level that lies clear of the other bands, so no split-off energy is given."]}, "run_times": {"this_property": ["r²SCAN+SOC single point with band energies (11 atoms, 4×4×4 k-mesh, with a search for the band edges over many further k-points): 4 s on 16 vCPUs (AMD EPYC)."]}}